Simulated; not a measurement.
{"formula": "Gd2Mn3Sb4S12", "space_group": "P-1", "property": "orbital make-up of the electronic states", "method": {"name": "r²SCAN, with Löwdin's projections of the states", "program": "our DFT code", "known_error": "In our tests on 61 crystals, our DFT code and VASP agreed within 0.05 eV on a centre and 1 point on a share nine times in ten, but another choice of orbitals often changes a share by 10 to 60% of itself, and typically moves a centre by 0.1 eV, or by 0.3 for an early metal's d and 0.7 for a metal's p."}, "notes": ["Our DFT code projects the states on free atoms' orbitals, made orthogonal by Löwdin's method, and our own script averages over energy, so counts and shares are approximate.", "A shell's centre is the mean energy of the middle 80% of its filled states, over all its element's atoms, and its marks are the means around their 10% and 90% points. Its count includes its share of the bonds, so a formally empty shell has one too.", "r²SCAN puts Gd's filled 4f states about 3 eV too high, and its empty ones too low.", "Energies are from the valence-band top, and states are counted down to −12 eV, or −17 for Gd 5d, Sb 5s, Sb 5p and S 3p. A shell may have gaps between its marks, so its centre is a mean and needn't be a level. Weight in a distant band can pull a mark far out, and the centre too.", "The shares of the highest filled and the lowest empty state are means over any states that are degenerate with them. Those within 0.3 eV can differ, since a flatter band nearby can outweigh that state.", "The rest of the states lies in shells that aren't named, such as most elements' outer s, or in no orbital, as between the atoms. Most metals' empty p shells aren't projected on, so their neighbours' counts and shares take in part of that weight.", "The d shell of Gd is wide enough to take in part of the neighbours' states, so its weight in the filled states can be too high.", "These states are calculated without spin–orbit coupling, which would split Gd 4f and Sb 5p.", "The remaining notes are on the crystal's structure and ground state.", "A non-collinear magnetic order, of which none was calculated, may be lower.", "r²SCAN can choose the wrong magnetic order, or give one to a crystal that really has none."], "caution": "The crystal's structure or ground state is in some doubt; see the notes after the results.", "structure": {"cell": {"a": 3.862, "b": 10.185, "c": 12.117, "alpha": 93.62, "beta": 98.57, "gamma": 100.64}, "sites": [["Gd", "2i", 0.1138, 0.3468, 0.8625], ["Mn", "1a", 0, 0, 0], ["Mn", "2i", 0.2226, 0.9935, 0.3819], ["Sb", "2i", 0.2822, 0.7343, 0.8205], ["Sb", "2i", 0.4873, 0.3355, 0.5529], ["S", "2i", 0.0819, 0.4714, 0.6542], ["S", "2i", 0.1379, 0.0859, 0.1962], ["S", "2i", 0.1863, 0.8616, 0.544], ["S", "2i", 0.2685, 0.4446, 0.1008], ["S", "2i", 0.4173, 0.8174, 0.0249], ["S", "2i", 0.479, 0.198, 0.7136]], "relaxed_in": "r²SCAN", "starting_structure": "a measured one from the Crystallography Open Database"}, "values": {"filled_shells": {"Gd 5d": {"electrons_per_atom": 1.8, "centre_eV": null, "lower_mark_eV": null, "upper_mark_eV": -1.4}, "Gd 4f": {"electrons_per_atom": 7.1, "centre_eV": -5.26, "lower_mark_eV": -5.3, "upper_mark_eV": -5.2}, "Mn 3d": {"electrons_per_atom": 5.3, "centre_eV": -2.85, "lower_mark_eV": -4.4, "upper_mark_eV": -0.9}, "Sb 5s": {"electrons_per_atom": 1.9, "centre_eV": -8.47, "lower_mark_eV": -14.0, "upper_mark_eV": -1.5}, "Sb 5p": {"electrons_per_atom": 2.3, "centre_eV": null, "lower_mark_eV": null, "upper_mark_eV": -1.8}, "S 3p": {"electrons_per_atom": 4.8, "centre_eV": -3.12, "lower_mark_eV": -5.6, "upper_mark_eV": -1.1}}, "shares_within_0.3_eV_of_the_valence_band_top_percent": {"S 3p": 58, "Mn 3d": 27, "Sb 5s": 5, "Sb 5p": 3, "Gd 5d": 2, "the rest": 4}, "shares_within_0.3_eV_of_the_conduction_band_bottom_percent": {"Gd 5d": 29, "Sb 5p": 27, "Gd 4f": 11, "S 3p": 10, "Mn 3d": 9, "Sb 5s": 1, "the rest": 13}, "shares_of_the_highest_filled_state_percent": {"S 3p": 58, "Mn 3d": 22, "Sb 5s": 10, "Sb 5p": 5, "Gd 5d": 1, "Gd 4f": 1, "the rest": 4}, "shares_of_the_lowest_empty_state_percent": {"Sb 5p": 42, "Gd 5d": 24, "S 3p": 10, "Mn 3d": 3, "Sb 5s": 1, "Gd 4f": 1, "the rest": 18}}, "ground_state": {"method": "r²SCAN", "program": "our DFT code", "energy_above_hull_meV_per_atom": 14, "magnetic_order": "antiferromagnetic"}, "notes_on_the_results": {"notes": ["Part of Gd 5d lies far down, among the s bands, which pull its lower mark down to −12.9 eV, and can pull its centre too, which comes out at −4.37 eV, so neither is given as a value.", "Part of Sb 5p lies far down, among the s bands, which pull its lower mark down to −12.8 eV, and can pull its centre too, which comes out at −4.94 eV, so neither is given as a value.", "The remaining notes are on the crystal's structure and ground state.", "The crystal's relaxation began in space group C2/m with 21 atoms in the primitive cell, and didn't keep that symmetry.", "Without a U, the gap in r²SCAN of a compound with moments on an open d shell can be several times too narrow."]}, "run_times": {"this_property": ["Our DFT code, r²SCAN single point with density of states (42 atoms, 36 k-points, 240-point k-mesh for the density of states, spin-polarised): 7.4 min on 16 vCPUs (AMD EPYC)."]}}